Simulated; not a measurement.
{"formula": "SrScInBr6", "space_group": "P-31c", "property": "refractive index and optical absorption", "method": {"name": "r²SCAN+rVV10 by independent particles, moved to HSE06's gap, without excitons, local fields, phonons or spin–orbit coupling", "program": "dft", "known_error": "In our tests on 54 crystals with direct gaps over 1.2 eV, it missed the refractive index measured below the gap by 3% on average, while Abbe numbers were about a quarter too high, and absorption near the edge was often only half the measured."}, "notes": ["The onsets share the error of HSE06's gap. In our tests on 31 oxides and halides of Zn, Cd, Ga, In, Ge, Sn or Sb, HSE06's gap was nearly always narrower than the measured one, by 0.55 eV on average.", "The remaining notes are on the crystal's structure and ground state.", "The gap of a halide in r²SCAN+rVV10 is typically 25 to 35% too narrow, by our tests."], "structure": {"cell": {"a": 7.455, "c": 13.092}, "sites": [["Sr", "2c", "1/3", "2/3", 0.25], ["Sc", "2d", "2/3", "1/3", 0.25], ["In", "2b", 0, 0, 0], ["Br", "12i", 0.0379, 0.3853, 0.6306]], "relaxed_in": "r²SCAN+rVV10", "starting_structure": "a calculated one from the Alexandria database"}, "values": {"refractive_index_at_long_wavelengths": 1.94, "electronic_permittivity": 3.76, "refractive_index_at_589_nm": 2.03, "refractive_index_at_589_nm_by_polarisation": {"across c": 2.03, "along c": 2.02}, "birefringence_at_long_wavelengths": 0.016, "birefringence_at_589_nm": 0.014, "abbe_number": 13, "onset_of_direct_absorption_at_1_per_μm_eV": 3.28, "onset_above_band_gap_eV": 0.27, "onset_of_direct_absorption_at_10_per_μm_eV": 3.5, "direct_absorption_at_589_nm_per_μm": 0, "efficiency_of_an_ideal_solar_cell_0.5_μm_thick_by_direct_absorption_percent": 2.3}, "ground_state": {"method": "r²SCAN+rVV10", "program": "dft", "energy_above_hull_meV_per_atom": 49, "magnetic_order": "none"}, "notes_on_the_results": {"notes": ["Every transition is moved up by 0.81 eV, which makes the least direct gap 3.17 eV, as in HSE06. The band gap in HSE06 is 3.01 eV, and without phonons nothing is absorbed between the two.", "The transition across r²SCAN+rVV10's least direct gap, at Γ, is weak: its Kane energy 2|p|²/m is 0.32 eV, as a mean over polarisations (0.48 across c and 0.00 along c). That is summed over the 2 transitions within about 0.03 eV of the lowest. The first transition at that point whose mean Kane energy is 1 eV or more lies 1.49 eV higher.", "Some polarisation reaches 1 per μm at 3.24 eV, and at 3.33 eV all of them do, a spread of 0.09 eV. By axis, it is first reached at 3.24 eV across c and 3.33 eV along c.", "Up to 10 eV, the mean ε₂, smoothed by 0.1 eV, has peaks of 3.2 at 3.6 eV, 4.8 at 5.6 eV and 4.5 at 7.4 eV.", "Sunlight (AM1.5G) offers 1.8 mA/cm² above the band gap of 3.01 eV, of which a film 500 nm thick on a mirror, with no reflection at its front, absorbs 0.9 by direct transitions. With only the radiative loss of a perfect absorber with that gap, a film's efficiency would be 2.3%."]}, "run_times": {"this_property": ["HSE06 single point with band energies (18 atoms, 18 k-points, bands at 3 k-points): 48 s on 16 vCPUs (Intel Xeon).", "r²SCAN+rVV10 single point with independent-particle optics (18 atoms, 48 k-points, 203 bands, k·p interpolation between the k-points): 3.0 min on 4 vCPUs (Intel Xeon).", "r²SCAN+rVV10 single point with independent-particle optics (18 atoms, 48 k-points, 1 k-point for the optics, 57 empty bands): 66 s on 4 vCPUs (Intel Xeon).", "Together these used 29 vCPU-minutes."]}}